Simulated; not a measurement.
{"formula": "Pb3ZrTi2O9", "space_group": "Cm", "property": "point defect", "of": {"defect": "Zr vacancy"}, "method": {"name": "r²SCAN supercell at one k-point, searched from several starting structures in PBEsol, corrected for its size, and set against HSE06's band edges", "program": "VASP 6.6.1, with our DFT code for the band edges and the permittivity, and pydefect 0.10.1 for the correction"}, "notes": ["Charges from +2 to −4 were calculated, in a supercell of 90 atoms whose images lie 10.3 Å apart. There, at one mean-value k-point, away from Γ, VASP relaxed 50 defect structures with PBEsol, and then, with r²SCAN, the best at each charge that the defect held. A relaxation stops, often at its first step in the second functional, once it is predicted to gain under 4 meV more in the first or 8 meV in the second, and that gain is counted. One that runs out of steps may have up to 50 meV left. The size correction (after Kumagai and Oba) uses a static permittivity of 22 to 172 by axis.", "At a charge of −2 or above, the vacancy's holes can bond the anions around it in many ways. So further starting structures brought those anions together, or moved one towards the empty site. The most promising new structures, if any, were also relaxed in r²SCAN, and count where it finds them clearly lower. A still lower one isn't ruled out.", "Each charge's spin was chosen at a k-point that splits degenerate levels, and in PBEsol unless another came close there, so a higher one may be the true one. Only the nearest neighbours are listed, so longer bonds may be left out. In such a compound of Pb and Ti, HSE06's gap may be too wide as well as too narrow, and the levels' depths err with it. The edges' error also passes into the formation energies of charged states, and of those with a shallow or localised carrier.", "The remaining notes are on the crystal's structure and ground state.", "The gap in r²SCAN is typically 20 to 30% too narrow, by our tests."], "values": {"host_band_gap_eV": 3.38, "stable_charges": null, "transition_levels": [{"charges": "+1/0", "above_valence_band_eV": null, "below_conduction_band_eV": null}, {"charges": "0/-4", "above_valence_band_eV": null, "below_conduction_band_eV": null}], "formation_energy_with_fermi_level_at_valence_band_top_eV": {"+1": 4.12, "0": null, "-1": null, "-2": null, "-4": 6.71}, "formation_energy_with_fermi_level_in_mid_gap_eV": -0.06, "growth_for_these_energies": {"favours_the_defect": "most", "chemical_potentials_from_elements_at_0_K_eV": {"Zr": -9.03}, "in_equilibrium_with": ["the phases into which the crystal would decompose, in its place", "O₂ gas at 1000 K and 1 bar", "solid ZrO₂ from the Materials Project"]}, "opposite_growth": {"chemical_potentials_from_elements_at_0_K_eV": {"Zr": -6.24}, "in_equilibrium_with": ["the phases into which the crystal would decompose, in its place", "elemental Pb", "solid PbO from the Materials Project", "solid ZrO₂ from the Materials Project"], "adds_to_formation_energy_eV": 2.79}, "unpaired_electrons": {"+1": 1, "0": null, "-4": 0}}, "structure": {"cell": {"a": 10.277, "b": 5.603, "c": 7.035, "beta": 85.87}, "sites": [["Pb", "2a", 0, 0, 0], ["Pb", "2a", 0.3346, 0, 0.3257], ["Pb", "2a", 0.6577, 0, 0.6918], ["Zr", "2a", 0.976, 0, 0.4957], ["Ti", "2a", 0.3055, 0, 0.8242], ["Ti", "2a", 0.6511, 0, 0.1651], ["O", "2a", 0.1192, 0, 0.6615], ["O", "2a", 0.4409, 0, -0.0332], ["O", "2a", 0.7878, 0, 0.3039], ["O", "4b", 0.0345, 0.2623, 0.297], ["O", "4b", 0.1962, 0.2527, -0.0254], ["O", "4b", 0.358, 0.2449, 0.6414]], "relaxed_in": "r²SCAN", "starting_structure": "a calculated one from the Materials Project"}, "ground_state": {"method": "r²SCAN", "program": "our DFT code", "energy_above_hull_meV_per_atom": 20, "magnetic_order": "none"}, "notes_on_the_results": {"notes": ["Aligned by the mean electrostatic potential, HSE06's valence-band top lies 0.40 eV below r²SCAN's, and its conduction-band bottom 0.51 eV above r²SCAN's, whose gap is 2.48 eV with the supercell's settings. These values leave out spin–orbit coupling, which narrows the ground state's gap by 0.03 eV. Unless it is said below, a deep level stays put while those edges move, so its depth changes by that edge's shift.", "At a charge of −4, one Pb atom nearby moves 1.1 Å towards the site, and then has 3 O at 2.23 to 2.47 Å, while one other Pb atom moves 0.8 Å towards the site. At a charge of 0, with two unpaired electrons and 78% of the atoms' spin on two O, one O atom nearby moves 1.5 Å, and then has 1 O at 1.25 Å. At a charge of +1, with one unpaired electron and 71% of the atoms' spin on two O, one O atom nearby moves 1.8 Å, into the empty site, and then has 2 O at 1.31 to 1.42 Å.", "These energies put the crystal 20 meV per atom above its competing phases of other formulas, which is within the functional's error, so it is taken as level with them, which narrows the chemical potentials' range or fixes them.", "These further numbers aren't settled. A state at a charge of +2 isn't counted, since this method can't put a further, loosely held hole on the same footing as the trapped first one. With the Fermi level at (+1/0), the uncounted state at a charge of +2 lies 0.41 eV below the two that cross there. That leaves the list of stable charges and the level (+1/0) unsettled.", "With the Fermi level at the valence-band top, the formation energy is 6.50 eV at a charge of −3. By these runs that charge is never stable.", "O₂ is taken as no richer than at 1000 K and 1 bar, and all else is at 0 K. With the Fermi level near enough to the conduction-band bottom its energy is below zero, so it would form until it had pushed the Fermi level back.", "Separate calculations, on this crystal or similar ones, suggest that, at a charge of 0, −1 or −2, the vacancy may have a lower structure than this search found, in which an atom of another element has left its own site for the empty one. So the values that this is estimated to change most aren't given, and others may be off by some tenths of an eV. The other values and notes are for the structures that were found, which may persist behind a barrier that wasn't calculated."], "on_the_method": {"known_error": "This sort of defect wasn't checked systematically, but donors' levels deeper than 0.1 eV were 0.4 eV from measured ones on average, and anion vacancies' 0.6 eV; formation energies were 0.5 eV off for Schottky and Frenkel pairs, nearly all in halides, and a like calculation of neutral oxygen vacancies was 0.8 eV off."}}, "run_times": {"this_property": ["Our DFT code, r²SCAN single point (15 atoms, 48 k-points): 14 s on 4 vCPUs (Intel Xeon).", "Our DFT code, HSE06 single point with band energies (15 atoms, 48 k-points, bands at 4 k-points): 63 s on 16 vCPUs (AMD EPYC).", "Our DFT code, r²SCAN single point with band energies (15 atoms, 90 k-points, bands at 4 k-points): 22 s on 4 vCPUs (Intel Xeon).", "Our DFT code, r²SCAN DFPT Γ-point phonons, permittivity and Born charges with their ground state (15 atoms, 48 k-points, further k-points of its own for the field's response): 40 s on 16 vCPUs (AMD EPYC).", "Our DFT code, r²SCAN DFPT Γ-point phonons with their ground state (15 atoms, 240 k-points): 98 s on 16 vCPUs (AMD EPYC).", "pydefect, finite-size charge corrections, 50 runs: 2 to 9 s each on 4 vCPUs, summing to 2.6 min.", "Its runs, timed or not, include those on the perfect crystal, and any on an element, but not those behind its hull of competing phases."]}}